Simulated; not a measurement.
{"formula": "CuFeS4", "space_group": "P2/m", "property": "Bader charges", "method": {"name": "r²SCAN, with Bader's analysis of the density", "program": "our DFT code", "known_error": "In our tests on over 100 crystals, our DFT code's and VASP's mean charges of an element differed by 0.01 e in the median, and by about 0.3 e at most, in perchlorates, where our DFT code's match a calculation with all the electrons."}, "notes": ["A Bader charge is not an oxidation state: in a salt it's usually smaller, and in an alloy it also counts how the atoms share the space.", "Our own script averages the atoms' charges, and gives any maximum of the density on a bond between two like atoms of a non-metal or metalloid to those atoms.", "Electrons between the atoms, as in an electride, count as an atom's unless the density has a maximum there."], "caution": "The crystal's structure or ground state is in some doubt; see the notes after the results.", "structure": {"cell": {"a": 4.578, "b": 3.486, "c": 5.607, "beta": 90.16}, "sites": [["Cu", "1a", 0, 0, 0], ["Fe", "1h", 0.5, 0.5, 0.5], ["S", "2m", 0.1977, 0, 0.3987], ["S", "2n", 0.3305, 0.5, 0.8773]], "relaxed_in": "r²SCAN", "starting_structure": "a calculated one from the Open Quantum Materials Database"}, "values": {"mean_charges_e": {"Cu": 0.67, "Fe": 0.85, "S": -0.38}, "mean_basin_volumes_Å3": {"Cu": 10.5, "Fe": 9.5, "S": 17.4}}, "ground_state": {"method": "r²SCAN", "program": "our DFT code", "energy_above_hull_meV_per_atom": 60, "magnetic_order": "ferromagnetic", "kind_of_order_is_decided_in_this_method": false}, "notes_on_the_results": {"notes": ["The remaining notes are on the crystal's structure and ground state.", "The magnetic order is undecided, since the lowest states are too close to rank with confidence. DFT often gives a metal weak moments that the real one lacks, so this one's may not be real."]}, "run_times": {"this_property": ["Our DFT code, r²SCAN single point with Bader charges (6 atoms, 960 k-points, spin-polarised): 55 s on 16 vCPUs (AMD EPYC)."]}}